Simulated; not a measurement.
{"formula": "Cu2CdSiS4", "space_group": "Pmn2_1", "property": "relaxed structure and ground state", "method": {"name": "r²SCAN", "program": "dft", "in_general": "The crystal is relaxed with density functional theory in a plane-wave PAW code, using r²SCAN, a meta-GGA functional, with spin. DFT starts from a learned potential's guess (PET-MAD or PET-OMat) where that lies near the starting structure, and from the starting structure too where the guess goes far. A few collinear magnetic orders are tried wherever a moment survives, and the relaxation keeps the starting symmetry unless such an order lowers it. All this is at 0 K, for perfectly ordered crystals, without zero-point energy, spin–orbit coupling, a Hubbard U or long-range dispersion forces."}, "values": {"volume_Å3_per_atom": 19.11, "density_g_per_cm3": 4.3, "formation_energy_eV_per_atom": -0.641, "cohesive_energy_eV_per_atom": 3.81, "band_gap_eV": 1.44, "least_direct_gap_eV": 1.44, "magnetic_order": "none"}, "structure": {"cell": {"a": 7.611, "b": 6.44, "c": 6.239}, "sites": [["Cu", "4b", 0.2484, 0.1752, 0], ["Cd", "2a", 0, 0.3468, 0.4969], ["Si", "2a", 0, 0.6809, 0.9934], ["S", "2a", 0, 0.359, 0.9042], ["S", "2a", 0, 0.7086, 0.3361], ["S", "4b", 0.2238, 0.8405, 0.8653]], "relaxed_in": "r²SCAN", "starting_structure": "a calculated one from the Materials Project", "before_relaxation": {"space_group": "Pmn2_1", "cell": {"a": 7.661, "b": 6.495, "c": 6.284}, "sites": [["Cu", "4b", 0.2482, 0.1756, 0], ["Cd", "2a", 0, 0.349, 0.497], ["Si", "2a", 0, 0.6812, 0.993], ["S", "2a", 0, 0.3594, 0.9047], ["S", "2a", 0, 0.7099, 0.3356], ["S", "4b", 0.2239, 0.8411, 0.8655]]}}, "notes_on_the_results": {"notes": ["Relaxed Cu₂CdSiS₄: space group Pmn2_1, 16 atoms in the primitive cell, 19.11 Å³ per atom, 4.30 g/cm³", "Neighbours: Cu has 4 S at 2.29 to 2.32 Å [CuS₄ tetrahedron, angles 102 to 114°]. Cd has 4 S (2 at 2.54 and 2 at 2.56 Å) [CdS₄ tetrahedron]. Si has 4 S (2 at 2.14 and 2 at 2.15 Å) [SiS₄ tetrahedron, angles 105 to 111°]. S1 has 1 Si at 2.15 Å, 2 Cu at 2.31 Å and 1 Cd at 2.54 Å. S2 has 1 Si at 2.15 Å, 2 Cu at 2.30 Å and 1 Cd at 2.54 Å. S3 has 1 Si at 2.14 Å, 2 Cu at 2.29 and 2.32 Å and 1 Cd at 2.56 Å. The shortest Cu–Cd distance is 3.63 Å, Cu–Si 3.70 Å, Cd–Si 3.77 Å and Cu–Cu 3.78 Å.", "Formation energy: −0.641 eV per atom, from fcc Cu (space group Fm-3m), hcp Cd (space group P6_3/mmc), Si (space group Fd-3m) and orthorhombic S₈ (space group Fddd).", "Magnetism: no moments survive from a start with parallel spins.", "Band gap (r²SCAN): 1.44 eV, direct, at Γ."]}, "run_times": {"this_calculation": ["r²SCAN single point, 2 runs (16 atoms): 42 s (36 k-points, spin-polarised) and 49 s (120 k-points) on 4 vCPUs (Intel Xeon).", "r²SCAN relaxation (16 atoms, 36 k-points, 5 steps): 17 s on 4 vCPUs (AMD EPYC).", "r²SCAN single point with band energies (16 atoms, 36 k-points, bands at 72 k-points): 19 s on 16 vCPUs (Intel Xeon).", "r²SCAN single point with band energies (16 atoms, 36 k-points, bands at 4 k-points): 21 s on 4 vCPUs (Intel Xeon).", "Together these used 14 vCPU-minutes."]}}